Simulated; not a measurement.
{"formula": "Ag2MgInF7", "space_group": "Imma", "property": "pair of antisites", "of": {"defect": "In and Mg on each other's sites", "charge": 0}, "method": {"name": "r²SCAN supercell, relaxed in a fixed cell", "program": "dft", "known_error": "It wasn't checked against measurement; in our tests larger cells changed it by up to 0.52 eV, and may change it by more where the two atoms aren't neighbours or leave their sites."}, "notes": ["Two nearby atoms of unlike elements, from among Ag, In and Mg, were exchanged in a supercell of 88 atoms that repeats every 10.8 Å, and all atoms were relaxed in the fixed cell.", "Only the neutral defect was calculated, though in a crystal with a gap a charged one may cost less.", "An element's sites are numbered in the order in which the structure lists them.", "The remaining notes are on the crystal's structure and ground state.", "r²SCAN puts Cu's and Ag's filled d levels too high, so such a compound's gap is typically 1 to 2 eV too narrow, and can close."], "structure": {"cell": {"a": 7.466, "b": 10.582, "c": 7.803}, "sites": [["Ag", "4a", 0, 0, 0], ["Ag", "4c", 0.25, 0.25, 0.25], ["Mg", "4d", 0.25, 0.25, 0.75], ["In", "4b", 0, 0, 0.5], ["F", "4e", 0, 0.25, 0.8153], ["F", "8h", 0, 0.1012, 0.269], ["F", "16j", 0.2073, 0.1191, 0.5709]], "relaxed_in": "r²SCAN", "starting_structure": "a calculated one from the Materials Cloud three-dimensional crystals database, as copied in the data set Massive Atomic Diversity"}, "values": {"energy_to_exchange_two_nearby_atoms_eV": 0.41}, "ground_state": {"method": "r²SCAN", "program": "dft", "energy_above_hull_meV_per_atom": 9, "magnetic_order": "none"}, "notes_on_the_results": {"notes": ["The cheapest pair is In–Mg (3.78 Å), whose exchange takes 0.41 eV.", "The mean distance to the atoms that were nearest to each site goes from 2.08 to 2.00 Å with Mg on In's site (6 F) and from 1.97 to 2.07 Å with In on Mg's site (6 F). The distances that shorten by 0.4 Å or more, to under 3.6 Å, are 3 Ag–Ag from 3.78 to 3.28 Å, 4 Ag–F from 3.01 to 2.54 Å, 1 F–In from 3.61 to 3.18 Å and 1 Ag–F from 3.87 to 3.46 Å.", "The crystal's gap in r²SCAN is 1.87 eV, and the swap leaves no level deep in it, and no free electrons or holes.", "The swap is set against the supercell relaxed without it, which lies 0.20 eV under the undistorted crystal. A learned potential (PET-OMat) finds the crystal itself ready to distort, as DFT does, so DFT started from the undistorted crystal. Other minima weren't looked for, and one may be lower. Also relaxed: Ag1–Mg (3.78 Å), 1.21 eV higher; Ag2–In (3.78 Å), 1.51 eV higher; Ag1–In (3.90 Å), 1.52 eV higher; Ag1–In (3.73 Å), 1.66 eV higher; Ag2–Mg (3.90 Å), 1.83 eV higher."]}, "run_times": {"this_property": ["The learned potential PET-OMat, relaxations of a supercell with an antisite pair (88 atoms, 6 defect positions): 1.8 min on 16 vCPUs (AMD EPYC).", "r²SCAN relaxation in a fixed cell, 7 runs (88 atoms, 9 k-points): from 59 s (7 steps) to 4.0 min (23 steps) on 16 vCPUs (AMD EPYC), summing to 16 min.", "r²SCAN single point, 14 runs (88 atoms): from 41 s to 62 s (both of those: 9 k-points, spin-polarised) on 16 vCPUs (AMD EPYC), summing to 12 min.", "r²SCAN single point, 2 runs (22 atoms): 12 s (36 k-points) and 16 s (4×4×4 k-mesh) on 4 vCPUs (AMD EPYC).", "Together these used 7.8 vCPU-hours.", "Its runs, timed or not, include those on the perfect crystal."]}}